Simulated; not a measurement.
{"formula": "KTl2PdF6", "space_group": "P2_1/c", "property": "Bader charges", "method": {"name": "r²SCAN, with Bader's analysis of the density", "program": "our DFT code", "known_error": "In our tests on over 100 crystals, our DFT code's and VASP's mean charges of an element differed by 0.01 e in the median, and by about 0.3 e at most, in perchlorates, where our DFT code's match a calculation with all the electrons."}, "notes": ["Sites are numbered by element in the order of the structure's list, and are given only where an element's atoms differ by 0.05 e or more.", "A Bader charge is not an oxidation state: in a salt it's usually smaller, and in an alloy it also counts how the atoms share the space.", "Our own script averages the atoms' charges, and gives any maximum of the density on a bond between two like atoms of a non-metal or metalloid to those atoms.", "The values leave out spin–orbit coupling.", "The remaining notes are on the crystal's structure and ground state.", "r²SCAN can choose the wrong magnetic order, or give one to a crystal that really has none."], "caution": "The crystal's structure or ground state is in some doubt; see the notes after the results.", "values": {"mean_charges_e": {"K": 0.89, "Tl": 0.88, "Pd": 1.59, "F": -0.71}, "charges_of_unlike_sites_e": {"F1": -0.68, "F2": -0.69, "F3": -0.76}, "mean_basin_volumes_Å3": {"K": 18.5, "Tl": 30.0, "Pd": 12.1, "F": 14.9}}, "structure": {"cell": {"a": 6.521, "b": 5.927, "c": 10.979, "beta": 121.82}, "sites": [["K", "2a", 0, 0, 0], ["Tl", "4e", 0.2803, 0.006, 0.7565], ["Pd", "2d", 0.5, 0, 0.5], ["F", "4e", 0.218, 0.1647, 0.4705], ["F", "4e", 0.3476, 0.7126, 0.5003], ["F", "4e", 0.3443, -0.0307, 0.2679]], "relaxed_in": "r²SCAN", "starting_structure": "a calculated one from the Alexandria database"}, "ground_state": {"method": "r²SCAN", "program": "our DFT code", "energy_above_hull_meV_per_atom": 53, "magnetic_order": "antiferromagnetic", "kind_of_order_is_decided_in_this_method": false}, "notes_on_the_results": {"notes": ["The remaining notes are on the crystal's structure and ground state.", "The crystal's relaxation moved far from the starting structure.", "The magnetic order is undecided, since the lowest states are too close to rank with confidence.", "Without a U, the gap in r²SCAN of a compound with moments on an open d shell can be several times too narrow."]}, "run_times": {"this_property": ["Our DFT code, r²SCAN single point with Bader charges (20 atoms, 120 k-points, spin-polarised): 25 s on 16 vCPUs (AMD EPYC)."]}}